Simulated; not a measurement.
{"formula": "BaCaCuSb2", "space_group": "Cmc2_1", "property": "Bader charges", "method": {"name": "r²SCAN+rVV10, with Bader's analysis of the density", "program": "our DFT code", "known_error": "In our tests on over 100 crystals, our DFT code's and VASP's mean charges of an element differed by 0.01 e in the median, and by about 0.3 e at most, in perchlorates, where our DFT code's match a calculation with all the electrons."}, "notes": ["A Bader charge is not an oxidation state: in a salt it's usually smaller, and in an alloy it also counts how the atoms share the space.", "Our own script averages the atoms' charges, and gives any maximum of the density on a bond between two like atoms of a non-metal or metalloid to those atoms.", "Electrons between the atoms, as in an electride, count as an atom's unless the density has a maximum there.", "The values leave out spin–orbit coupling."], "values": {"mean_charges_e": {"Ba": 1.28, "Ca": 1.36, "Cu": -0.14, "Sb": -1.25}, "mean_basin_volumes_Å3": {"Ba": 30.8, "Ca": 14.1, "Cu": 18.6, "Sb": 43.2}}, "structure": {"cell": {"a": 4.635, "b": 17.874, "c": 7.236}, "sites": [["Ba", "4a", 0, 0.207, 0], ["Ca", "4a", 0, 0.0131, 0.2617], ["Cu", "4a", 0, 0.4159, 0.1162], ["Sb", "4a", 0, 0.1497, 0.5297], ["Sb", "4a", 0, 0.441, 0.4859]], "relaxed_in": "r²SCAN+rVV10", "starting_structure": "a calculated one from the Open Quantum Materials Database"}, "ground_state": {"method": "r²SCAN+rVV10", "program": "our DFT code", "energy_above_hull_meV_per_atom": 87, "magnetic_order": "none"}, "run_times": {"this_property": ["Our DFT code, r²SCAN+rVV10 single point with Bader charges (10 atoms, 360 k-points): 23 s on 16 vCPUs (Intel Xeon)."]}}